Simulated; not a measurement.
{"formula": "ZnS", "space_group": "P6_3mc", "property": "lattice thermal conductivity", "of": {"temperature_K": 300}, "method": {"name": "the phonons' Boltzmann equation with three-phonon, four-phonon and isotope scattering, and wave-like tunnelling between branches, on forces from r²SCAN", "program": "The DFT code, phono3py 4.13 and FourPhonon 1.3, with our own scripts for the force constants", "known_error": "In our test of r²SCAN near 300 K on 44 crystals that are bonded in three dimensions, it lay typically 13% above single crystals' measured values and 50% above polycrystals', and one in ten was off by a factor of 2."}, "notes": ["The conductivity is a mean over directions, for the perfect lattice as it is at 0 K, whether or not that survives to this temperature.", "The force constants were fitted to the forces in 70 randomly displaced supercells, with Born charges found by perturbation theory with r²SCAN.", "The strongest bonds set the cubic forces' share, which says little of a loosely held atom.", "The carriers' medians are weighted by the heat that each mode carries, and that of the free path needn't be the product of the other two. These medians follow whichever modes still carry the heat, so more scattering can raise them.", "Branches are counted from the lowest at each wavevector.", "The phonons' mesh has 363 wavevectors, and a listed mode's share of the heat is that of all its equivalent wavevectors together. The modes nearest Γ also stand for the longer waves that the mesh misses, so their shares, and those of the lowest frequencies, depend on the mesh. The four-phonon rates are sampled at random, so the lifetime and share of a mode that is scattered mostly that way can be far off.", "Tunnelling between branches is in the conductivity, and is left out of the shares of the heat and of the medians. Tunnelling isn't calculated again for any figure in grains, with one isotope or without four-phonon scattering.", "The grains' walls are taken to scatter every phonon.", "Wavevectors q are in the reciprocal axes of the conventional cell.", "The remaining notes are on the crystal's structure and ground state.", "The gap in r²SCAN is typically 20 to 30% too narrow, by our tests."], "caution": "Some of these results are doubtful; see the notes after them.", "structure": {"cell": {"a": 3.811, "c": 31.137}, "sites": [["Zn", "2a", 0, 0, 0], ["Zn", "2a", 0, 0, 0.2002], ["Zn", "2b", "1/3", "2/3", 0.1001], ["Zn", "2b", "1/3", "2/3", 0.4001], ["Zn", "2b", "1/3", "2/3", 0.8001], ["S", "2a", 0, 0, 0.0749], ["S", "2a", 0, 0, 0.2751], ["S", "2b", "1/3", "2/3", 0.1752], ["S", "2b", "1/3", "2/3", 0.475], ["S", "2b", "1/3", "2/3", 0.8751]], "relaxed_in": "r²SCAN", "starting_structure": "a measured one from the Crystallography Open Database"}, "values": {"conductivity_W_per_m_K": 28, "conductivity_by_axis_W_per_m_K": {"a": 30, "b": 30, "c": 23}, "isotopically_pure_conductivity_W_per_m_K": 31, "conductivity_in_100_nm_grains_W_per_m_K": 8.9, "lattice_thermal_diffusivity_mm2_per_s": 15, "isochoric_heat_capacity_MJ_per_m3_K": 1.91, "heat_carriers": {"median_free_path_nm": 320, "median_speed_km_per_s": 2.6, "median_lifetime_ps": 120, "percent_of_heat_capacity_that_carries_half_the_heat": 0.84}, "frequency_below_which_heat_is_carried_cm-1": {"50%": 54, "90%": 105}, "percent_of_heat_by_frequency_cm-1": {"0 to 40": 27, "40 to 60": 35, "60 to 80": 19, "80 to 100": 8, "100 to 120": 2, "120 to 140": 4, "over 140": 4}, "percent_of_heat_by_branch": {"1": 13, "2": 13, "3": 8, "4": 8, "5": 7, "6": 4, "7 to 60": 48}, "modes_that_carry_the_most_heat": [{"branch": 7, "at": "q = (1/11, 0, 0)", "equivalent_wavevectors": 6, "frequency_cm-1": 52, "speed_km_per_s": 5.1, "lifetime_ps": 180, "percent_of_heat": 7.1}, {"branch": 8, "at": "q = (1/11, 0, 1/3)", "equivalent_wavevectors": 12, "frequency_cm-1": 57, "speed_km_per_s": 4.5, "lifetime_ps": 130, "percent_of_heat": 6.5}, {"branch": 2, "at": "q = (1/11, 0, 1/3)", "equivalent_wavevectors": 12, "frequency_cm-1": 28, "speed_km_per_s": 2.8, "lifetime_ps": 260, "percent_of_heat": 5.2}, {"branch": 1, "at": "q = (1/11, 0, 1/3)", "equivalent_wavevectors": 12, "frequency_cm-1": 28, "speed_km_per_s": 2.6, "lifetime_ps": 240, "percent_of_heat": 4.2}, {"branch": 2, "at": "q = (1/11, 0, 0)", "equivalent_wavevectors": 6, "frequency_cm-1": 26, "speed_km_per_s": 2.6, "lifetime_ps": 280, "percent_of_heat": 2.8}, {"branch": 4, "at": "q = (1/11, 0, 1/3)", "equivalent_wavevectors": 12, "frequency_cm-1": 36, "speed_km_per_s": 3.2, "lifetime_ps": 180, "percent_of_heat": 2.7}, {"branch": 1, "at": "q = (1/11, 0, 0)", "equivalent_wavevectors": 6, "frequency_cm-1": 25, "speed_km_per_s": 2.5, "lifetime_ps": 270, "percent_of_heat": 2.5}, {"branch": 5, "at": "q = (0, 0, 1/3)", "equivalent_wavevectors": 2, "frequency_cm-1": 21, "speed_km_per_s": 5.9, "lifetime_ps": 490, "percent_of_heat": 2.4}], "heat_capacity_weighted_anharmonic_linewidth_percent_of_frequency": 1.8, "cubic_forces_at_classical_thermal_displacements_percent_of_harmonic": 21, "four_phonon_percent_of_heat_carrying_phonons_scattering": 17, "tunnelling_percent_of_conductivity": 2}, "measured": ["Measured on ZnS (phase not stated): thermal conductivity 0.26 W/(cm K), or 26 W/(m K) (300 K).", "Measured on ZnS (wurtzite, P63mc): thermal conductivity 27 W/(m K) (in the basal plane).", "Measured on ZnS (cubic, F-43m): thermal conductivity 0.27 W/(cm K) (300 K).", "Measured on ZnS (zincblende, F-43m): thermal conductivity 26.4 W/(m K) (273 K, mineral).", "Measured on ZnS (cubic, F-43m): thermal conductivity 27 W/(m K) (single crystal, undoped).", "Measured on ZnS (F-43m): thermal conductivity 27 W/(m K) (300 K).", "Measured on ZnS (zincblende, F-43m): thermal conductivity 0.264 W/(cm K) (273 K)."], "ground_state": {"method": "r²SCAN", "program": "dft", "energy_above_hull_meV_per_atom": 0, "magnetic_order": "none"}, "notes_on_the_results": {"notes": ["The conductivity would be 23% higher without four-phonon scattering, and 1% lower in the relaxation-time approximation.", "Our own correction for the longest sound waves, which phono3py's mesh samples poorly, gives 11% of the conductivity.", "In its harmonic spectrum, by frozen waves, a mode at Γ or on the zone's boundary is too soft, beside the calculation's noise, to be sure of its frequency or that it's real."]}, "run_times": {"this_property": ["Drawing of randomly displaced supercells: 2 s on 4 vCPUs (AMD EPYC).", "r²SCAN single point, 74 runs: from 10 s (60 atoms, 9 k-points) to 48 s (100 atoms, 12 k-points) on 16 vCPUs (AMD EPYC), summing to 24 min.", "r²SCAN DFPT permittivity and Born charges with their ground state (20 atoms, 49 k-points, 49-point k-mesh for the density and further k-points of its own for the field's response): 33 s on 16 vCPUs (AMD EPYC).", "phono3py and FourPhonon, phonon Boltzmann transport with three-phonon scattering and randomly sampled four-phonon processes, after a fit of force constants to given forces (20 atoms, 363 three-phonon q-points): 4.8 min on 16 vCPUs (Intel Xeon).", "Together these used 7.9 vCPU-hours."]}}